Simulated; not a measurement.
{"material": "TiN(001) on Ni₂B(112) (CuAl₂ structure)", "family": "metal films on borides", "design": {"metal": "TiN(001)", "substrate": "Ni2B(112)"}, "interface": "TiN(001) on Ni₂B(112) (CuAl₂ structure)", "metal_structure": "rock salt", "model": "A clean film on a clean face, at 0 K. It is strained to a common cell with at least six of its atoms to a layer, and never to a smaller one or a multiple of that, even where the two lattices match, so it usually meets the face at many different sites. The work of adhesion is the work to part them, or twice the metal's surface energy if that is less. The contact angle follows from it by the Young–Dupré equation.", "method": "r²SCAN+rVV10 with PAW at 450 eV, in the DFT code. The learned potential PET-MAD searched for the face's reconstruction and the film's placing, and DFT relaxed the lowest that it found, with the ceramic's lower half held and the film's outer layers rigid. There is no dipole correction. The metal's surface energy is for the film's own strain, by r²SCAN+rVV10, with its own PAW datasets and a smooth cutoff centred on 510 eV. The crystal was strained in the plane as the film is, and its planes' spacing was relaxed. A slab of eight such planes, with one cell in the plane and so no room to reconstruct, was relaxed, and counted from that crystal. With no strain that method gives 1.77 J/m², against 1.78 at 450 eV in the DFT code. Each material's crystal, the ceramic's surface energy and an insulator's band edges were calculated once beforehand, and aren't among this design's timed runs. The crystals and edges are from the DFT code, and a surface energy whose method isn't given above is from the DFT code.", "check_against_measurements": {"summary": "The work of adhesion was compared with published wetting, mostly read at second hand (Samsonov 1973, Passerone 2006 and 2007, and others). Nearly all is of liquid drops, whose works were divided by 0.78, the median ratio of the liquids' measured tensions to the calculated surface energies. On 18 pairs, changes were 1.21 J/m² off, against 1.36 for predicting none. All 18 were calculated to wet fully, though 13 were measured at over 90°, perhaps on oxidised faces. Each value is then twice the metal's surface energy, whatever the substrate. With one disputed pair, Cu on TiB₂, the method is no better than predicting no change. The height is unchecked. Those pairs are all on TiB₂, ZrB₂ and HfB₂, so the other borides are unchecked, as are films of Sb, Bi and compounds.", "properties": {"work of adhesion": {"bar": "missed, with an error in a change of 1.21 J/m² where at most 0.45 was allowed, and 55% of signs right where 80% were needed", "least_change_taken_as_resolved": "1.3 J/m²"}}}, "warnings": ["The film is perfectly ordered, and none of its elements is let gather at a face. Its contact angle is only formal."], "caution": "Some of these results are doubtful; see the notes after them.", "work_of_adhesion_J_per_m2": 2.64, "work_to_part_J_per_m2": 2.64, "work_to_part_before_sides_relax_J_per_m2": 4.03, "work_to_part_by_PET_MAD_J_per_m2": 1.54, "given_back_as_sides_relax_J_per_m2": {"film": 1.15, "ceramic": 0.24}, "contact_angle_degrees": 51, "metal_surface_energy_J_per_m2": 1.62, "ceramic_surface_energy_mean_of_both_faces_J_per_m2": 2.88, "first_layer_above_highest_ceramic_atom_angstrom": 1.78, "first_layer_to_nearest_ceramic_atom": {"N–Ni": {"least_angstrom": 1.93, "mean_angstrom": 2.58, "film_atoms": 10, "film_atoms_near_the_least": 4, "near_means_within_angstrom": 0.35}, "N–B": {"least_angstrom": 2.72, "mean_angstrom": 3.06, "film_atoms": 10, "film_atoms_near_the_least": 5, "near_means_within_angstrom": 0.35}, "Ti–Ni": {"least_angstrom": 2.25, "mean_angstrom": 2.48, "film_atoms": 10, "film_atoms_near_the_least": 8, "near_means_within_angstrom": 0.35}, "Ti–B": {"least_angstrom": 2.51, "mean_angstrom": 2.82, "film_atoms": 10, "film_atoms_near_the_least": 5, "near_means_within_angstrom": 0.35}}, "in_the_top_angstrom_of_a_cell_of_the_bare_face": "3 Ni and 2 B", "area_angstrom2": 84.8, "film_principal_strains": [-0.003, -0.0472], "angle_as_laid_between_film_shortest_in_plane_bond_and_face_shortest_repeat_degrees": 29.7, "k_mesh": [3, 3, 1], "crystals": ["Ni₂B is indexed in I4/mcm, with a = 4.919 Å, c = 4.199 Å, as DFT relaxed it. It started from the Crystallography Open Database's entry 1511265, which PET-MAD relaxed first."], "structure_relaxed_by_PET_MAD": {"cell_angstrom": [[-6.957, 4.063, 0.0], [-6.957, -8.126, 0.0], [0.0, 0.0, 27.628]], "elements": ["Ni", "Ni", "Ni", "Ni", "Ni", "Ni", "B", "B", "B", "Ni", "Ni", "Ni", "B", "B", "B", "Ni", "Ni", "Ni", "Ni", "Ni", "Ni", "Ni", "Ni", "Ni", "Ni", "Ni", "Ni", "B", "B", "B", "B", "B", "B", "Ni", "Ni", "Ni", "Ni", "Ni", "Ni", "Ni", "Ni", "Ni", "Ni", "Ni", "Ni", "B", "B", "B", "B", "B", "B", "Ni", "Ni", "Ni", "Ni", "Ni", "Ni", "Ni", "Ni", "Ni", "Ni", "Ni", "Ni", "B", "B", "B", "B", "B", "B", "Ni", "Ni", "Ni", "Ni", "Ni", "Ni", "Ni", "Ni", "Ni", "B", "B", "B", "Ni", "Ni", "Ni", "B", "B", "B", "Ni", "Ni", "Ni", "Ti", "Ti", "Ti", "Ti", "Ti", "Ti", "Ti", "Ti", "Ti", "Ti", "N", "N", "N", "N", "N", "N", "N", "N", "N", "N", "Ti", "Ti", "Ti", "Ti", "Ti", "Ti", "Ti", "Ti", "Ti", "Ti", "N", "N", "N", "N", "N", "N", "N", "N", "N", "N", "Ti", "Ti", "Ti", "Ti", "Ti", "Ti", "Ti", "Ti", "Ti", "Ti", "N", "N", "N", "N", "N", "N", "N", "N", "N", "N", "Ti", "Ti", "Ti", "Ti", "Ti", "Ti", "Ti", "Ti", "Ti", "Ti", "N", "N", "N", "N", "N", "N", "N", "N", "N", "N"], "positions_angstrom": [[-8.696, -3.377, 5.5], [-1.74, 0.686, 5.5], [-8.696, 0.686, 5.5], [-4.0, -4.5, 6.013], [-10.957, -4.5, 6.013], [-4.0, -0.437, 6.013], [-10.349, -2.422, 6.047], [-3.392, 1.641, 6.047], [-3.392, -2.422, 6.047], [-6.436, -4.5, 6.013], [-6.436, 3.626, 6.013], [-6.436, -0.437, 6.013], [-7.044, -2.422, 6.047], [-7.044, -6.485, 6.047], [-7.044, 1.641, 6.047], [-8.696, -1.335, 6.594], [-8.696, -5.398, 6.594], [-1.74, -1.335, 6.594], [-12.175, -2.424, 6.922], [-5.218, 1.639, 6.922], [-5.218, -2.424, 6.922], [-7.523, -3.39, 7.808], [-7.523, -7.452, 7.808], [-7.523, 0.673, 7.808], [-9.87, -3.39, 7.808], [-2.913, 0.673, 7.808], [-2.913, -3.39, 7.808], [-6.936, -1.365, 7.744], [-6.936, -5.427, 7.744], [-6.936, 2.698, 7.744], [-10.457, -1.364, 7.745], [-10.457, -5.427, 7.745], [-3.5, -1.364, 7.745], [-5.218, -4.402, 8.351], [-12.174, -4.402, 8.351], [-5.218, -0.339, 8.351], [-8.696, -1.292, 8.962], [-8.696, -5.355, 8.962], [-1.739, -1.292, 8.962], [-11.001, -2.297, 9.569], [-4.044, 1.766, 9.569], [-4.044, -2.297, 9.569], [-6.39, -6.36, 9.569], [-6.39, 1.766, 9.569], [-6.39, -2.297, 9.569], [-10.435, -0.265, 9.569], [-10.435, -4.328, 9.569], [-3.478, -0.265, 9.569], [-6.956, -0.265, 9.569], [-6.956, -4.328, 9.569], [-6.956, 3.798, 9.569], [-8.716, -3.303, 10.174], [-1.73, 0.764, 10.192], [-8.678, 0.757, 10.158], [-5.221, -4.277, 10.775], [-12.176, -4.264, 10.807], [-5.21, -0.142, 10.796], [-7.466, -1.129, 11.419], [-7.533, -5.288, 11.297], [-7.522, 2.853, 11.372], [-9.839, -1.209, 11.332], [-9.908, -5.207, 11.382], [-2.903, -1.224, 11.336], [-6.966, -3.207, 11.341], [-6.925, -7.318, 11.45], [-6.912, 0.859, 11.485], [-10.48, -3.222, 11.488], [-3.47, 0.863, 11.393], [-3.501, -3.242, 11.364], [-12.15, -2.215, 12.208], [-5.241, 1.897, 12.294], [-5.269, -2.175, 12.113], [-8.667, -3.158, 12.554], [-1.725, 0.711, 12.608], [-8.719, 0.785, 12.514], [-4.056, -4.199, 13.127], [-10.85, -4.125, 13.485], [-4.031, -0.141, 13.11], [-10.324, -2.133, 13.094], [-3.362, 1.853, 13.056], [-3.534, -2.22, 13.039], [-6.422, -4.195, 13.105], [-13.421, -4.22, 13.28], [-6.408, -0.094, 13.491], [-7.018, -2.141, 13.127], [-6.994, -6.279, 13.078], [-7.111, 1.868, 13.126], [-8.712, -1.142, 13.842], [-8.613, -5.262, 13.501], [-1.937, -1.376, 13.841], [-13.907, 2.328, 15.664], [-10.458, 0.379, 15.6], [-9.776, -2.532, 15.633], [-13.25, -0.482, 15.472], [-12.533, -3.289, 15.7], [-11.83, -6.176, 15.04], [-16.054, -1.282, 15.781], [-15.271, -4.012, 15.727], [-7.616, 1.208, 15.598], [-11.116, 3.231, 15.648], [-12.175, 1.378, 15.787], [-8.706, -0.665, 15.718], [-14.965, 0.554, 15.849], [-11.506, -1.467, 15.788], [-10.814, -4.326, 15.61], [-17.106, -3.051, 15.822], [-14.259, -2.256, 15.826], [-13.496, -5.133, 15.746], [-5.914, 0.145, 15.559], [-9.364, 2.211, 15.698], [-5.91, 0.177, 17.889], [-9.382, 2.195, 17.87], [-8.697, -0.647, 17.86], [-12.171, 1.386, 17.868], [-11.485, -1.452, 17.866], [-10.805, -4.322, 17.919], [-14.958, 0.573, 17.886], [-14.26, -2.275, 17.906], [-13.544, -5.139, 17.858], [-17.077, -3.086, 17.882], [-13.912, 2.405, 17.816], [-10.429, 0.368, 17.803], [-9.748, -2.478, 17.815], [-13.217, -0.44, 17.854], [-12.52, -3.297, 17.831], [-11.831, -6.138, 17.904], [-16.009, -1.258, 17.867], [-15.303, -4.109, 17.829], [-7.645, 1.174, 17.784], [-11.129, 3.214, 17.798], [-13.914, 2.398, 20.015], [-10.436, 0.366, 20.015], [-9.74, -2.478, 20.015], [-13.218, -0.446, 20.015], [-12.523, -3.29, 20.015], [-11.827, -6.134, 20.015], [-16.001, -1.259, 20.015], [-15.305, -4.103, 20.015], [-7.653, 1.179, 20.015], [-11.131, 3.21, 20.015], [-12.175, 1.382, 20.015], [-8.697, -0.65, 20.015], [-14.958, 0.569, 20.015], [-11.479, -1.462, 20.015], [-10.784, -4.306, 20.015], [-17.044, -3.087, 20.015], [-14.262, -2.275, 20.015], [-13.566, -5.119, 20.015], [-5.914, 0.163, 20.015], [-9.392, 2.194, 20.015], [-5.914, 0.163, 22.128], [-9.392, 2.194, 22.128], [-8.697, -0.65, 22.128], [-12.175, 1.382, 22.128], [-11.479, -1.462, 22.128], [-10.784, -4.306, 22.128], [-14.958, 0.569, 22.128], [-14.262, -2.275, 22.128], [-13.566, -5.119, 22.128], [-17.044, -3.087, 22.128], [-13.914, 2.398, 22.128], [-10.436, 0.366, 22.128], [-9.74, -2.478, 22.128], [-13.218, -0.446, 22.128], [-12.523, -3.29, 22.128], [-11.827, -6.134, 22.128], [-16.001, -1.259, 22.128], [-15.305, -4.103, 22.128], [-7.653, 1.179, 22.128], [-11.131, 3.21, 22.128]]}, "structure_relaxed_by_DFT": {"cell_angstrom": [[-6.957, 4.063, 0.0], [-6.957, -8.126, 0.0], [0.0, 0.0, 27.628]], "elements": ["Ni", "Ni", "Ni", "Ni", "Ni", "Ni", "B", "B", "B", "Ni", "Ni", "Ni", "B", "B", "B", "Ni", "Ni", "Ni", "Ni", "Ni", "Ni", "Ni", "Ni", "Ni", "Ni", "Ni", "Ni", "B", "B", "B", "B", "B", "B", "Ni", "Ni", "Ni", "Ni", "Ni", "Ni", "Ni", "Ni", "Ni", "Ni", "Ni", "Ni", "B", "B", "B", "B", "B", "B", "Ni", "Ni", "Ni", "Ni", "Ni", "Ni", "Ni", "Ni", "Ni", "Ni", "Ni", "Ni", "B", "B", "B", "B", "B", "B", "Ni", "Ni", "Ni", "Ni", "Ni", "Ni", "Ni", "Ni", "Ni", "B", "B", "B", "Ni", "Ni", "Ni", "B", "B", "B", "Ni", "Ni", "Ni", "Ti", "Ti", "Ti", "Ti", "Ti", "Ti", "Ti", "Ti", "Ti", "Ti", "N", "N", "N", "N", "N", "N", "N", "N", "N", "N", "Ti", "Ti", "Ti", "Ti", "Ti", "Ti", "Ti", "Ti", "Ti", "Ti", "N", "N", "N", "N", "N", "N", "N", "N", "N", "N", "Ti", "Ti", "Ti", "Ti", "Ti", "Ti", "Ti", "Ti", "Ti", "Ti", "N", "N", "N", "N", "N", "N", "N", "N", "N", "N", "Ti", "Ti", "Ti", "Ti", "Ti", "Ti", "Ti", "Ti", "Ti", "Ti", "N", "N", "N", "N", "N", "N", "N", "N", "N", "N"], "positions_angstrom": [[-8.696, -3.377, 5.5], [-1.74, 0.686, 5.5], [-8.696, 0.686, 5.5], [-4.0, -4.5, 6.013], [-10.957, -4.5, 6.013], [-4.0, -0.437, 6.013], [-10.349, -2.422, 6.047], [-3.392, 1.641, 6.047], [-3.392, -2.422, 6.047], [-6.436, -4.5, 6.013], [-6.436, 3.626, 6.013], [-6.436, -0.437, 6.013], [-7.044, -2.422, 6.047], [-7.044, -6.485, 6.047], [-7.044, 1.641, 6.047], [-8.696, -1.335, 6.594], [-8.696, -5.398, 6.594], [-1.74, -1.335, 6.594], [-12.175, -2.424, 6.922], [-5.218, 1.639, 6.922], [-5.218, -2.424, 6.922], [-7.523, -3.39, 7.808], [-7.523, -7.452, 7.808], [-7.523, 0.673, 7.808], [-9.87, -3.39, 7.808], [-2.913, 0.673, 7.808], [-2.913, -3.39, 7.808], [-6.936, -1.365, 7.744], [-6.936, -5.427, 7.744], [-6.936, 2.698, 7.744], [-10.457, -1.364, 7.745], [-10.457, -5.427, 7.745], [-3.5, -1.364, 7.745], [-5.218, -4.402, 8.351], [-12.174, -4.402, 8.351], [-5.218, -0.339, 8.351], [-8.696, -1.292, 8.962], [-8.696, -5.355, 8.962], [-1.739, -1.292, 8.962], [-11.001, -2.297, 9.569], [-4.044, 1.766, 9.569], [-4.044, -2.297, 9.569], [-6.39, -6.36, 9.569], [-6.39, 1.766, 9.569], [-6.39, -2.297, 9.569], [-10.435, -0.265, 9.569], [-10.435, -4.328, 9.569], [-3.478, -0.265, 9.569], [-6.956, -0.265, 9.569], [-6.956, -4.328, 9.569], [-6.956, 3.798, 9.569], [-8.716, -3.307, 10.181], [-1.732, 0.759, 10.186], [-8.674, 0.751, 10.147], [-5.226, -4.302, 10.766], [-12.181, -4.273, 10.807], [-5.211, -0.157, 10.791], [-7.475, -1.152, 11.408], [-7.538, -5.297, 11.287], [-7.519, 2.834, 11.366], [-9.832, -1.228, 11.318], [-9.923, -5.23, 11.375], [-2.9, -1.23, 11.327], [-6.974, -3.218, 11.318], [-6.934, -7.334, 11.395], [-6.911, 0.84, 11.45], [-10.465, -3.237, 11.451], [-3.463, 0.838, 11.35], [-3.494, -3.257, 11.313], [-12.149, -2.238, 12.223], [-5.234, 1.883, 12.294], [-5.268, -2.195, 12.077], [-8.66, -3.193, 12.558], [-1.715, 0.668, 12.592], [-8.722, 0.774, 12.481], [-4.051, -4.218, 13.081], [-10.854, -4.141, 13.49], [-4.03, -0.153, 13.094], [-10.32, -2.166, 13.062], [-3.356, 1.813, 13.037], [-3.548, -2.254, 12.997], [-6.409, -4.225, 13.07], [-13.413, -4.24, 13.27], [-6.387, -0.097, 13.446], [-6.999, -2.172, 13.101], [-6.993, -6.324, 13.055], [-7.105, 1.851, 13.11], [-8.708, -1.146, 13.777], [-8.625, -5.314, 13.441], [-1.958, -1.402, 13.79], [-13.902, 2.357, 15.566], [-10.453, 0.404, 15.399], [-9.761, -2.511, 15.518], [-13.24, -0.435, 15.335], [-12.522, -3.248, 15.511], [-11.828, -6.151, 15.026], [-16.032, -1.234, 15.646], [-15.265, -3.966, 15.522], [-7.618, 1.207, 15.494], [-11.108, 3.247, 15.49], [-12.158, 1.402, 15.709], [-8.702, -0.633, 15.64], [-14.956, 0.574, 15.785], [-11.499, -1.439, 15.722], [-10.816, -4.305, 15.562], [-17.08, -3.031, 15.764], [-14.242, -2.222, 15.76], [-13.495, -5.104, 15.702], [-5.907, 0.163, 15.505], [-9.351, 2.234, 15.636], [-5.901, 0.199, 17.75], [-9.373, 2.221, 17.717], [-8.701, -0.623, 17.713], [-12.156, 1.397, 17.755], [-11.475, -1.425, 17.747], [-10.804, -4.298, 17.777], [-14.948, 0.597, 17.784], [-14.246, -2.25, 17.785], [-13.542, -5.108, 17.714], [-17.066, -3.069, 17.769], [-13.905, 2.428, 17.724], [-10.424, 0.389, 17.727], [-9.743, -2.459, 17.73], [-13.212, -0.42, 17.788], [-12.516, -3.27, 17.726], [-11.826, -6.116, 17.797], [-16.004, -1.236, 17.78], [-15.296, -4.079, 17.716], [-7.642, 1.198, 17.702], [-11.125, 3.23, 17.716], [-13.909, 2.418, 19.918], [-10.431, 0.386, 19.918], [-9.735, -2.458, 19.918], [-13.213, -0.426, 19.918], [-12.518, -3.27, 19.918], [-11.822, -6.114, 19.918], [-15.996, -1.239, 19.918], [-15.3, -4.083, 19.918], [-7.648, 1.199, 19.918], [-11.126, 3.23, 19.918], [-12.17, 1.402, 19.918], [-8.692, -0.629, 19.918], [-14.953, 0.59, 19.918], [-11.474, -1.442, 19.918], [-10.779, -4.286, 19.918], [-17.04, -3.067, 19.918], [-14.257, -2.254, 19.918], [-13.561, -5.098, 19.918], [-5.909, 0.183, 19.918], [-9.387, 2.215, 19.918], [-5.909, 0.183, 22.031], [-9.387, 2.215, 22.031], [-8.692, -0.629, 22.031], [-12.17, 1.402, 22.031], [-11.474, -1.442, 22.031], [-10.779, -4.286, 22.031], [-14.953, 0.59, 22.031], [-14.257, -2.254, 22.031], [-13.561, -5.098, 22.031], [-17.04, -3.067, 22.031], [-13.909, 2.418, 22.031], [-10.431, 0.386, 22.031], [-9.735, -2.458, 22.031], [-13.213, -0.426, 22.031], [-12.518, -3.27, 22.031], [-11.822, -6.114, 22.031], [-15.996, -1.239, 22.031], [-15.3, -4.083, 22.031], [-7.648, 1.199, 22.031], [-11.126, 3.23, 22.031]]}, "notes_on_the_results": {"warnings": ["The first layer has been pulled out of shape. For 1 of its 10 Ti, the nearest atom of the film's other layers is 2.77 Å away, against 2.11 Å as it was laid. Parting the film just behind that layer wasn't calculated.", "To fit the cell, the film's area is reduced by over 5%. The metal's surface energy is that strained film's. The comparison with measurements used unstrained ones, so it doesn't test this one.", "The work to part, the contact angle and any cap on the work of adhesion are the strained film's too. A thick film or a drop would shed the strain, and its values would need a less strained cell."]}, "run_times": ["search of a film's placings with PET-MAD (170 atoms): 146 s on 16 vCPUs (Intel Xeon).", "r²SCAN+rVV10 relaxation of a slab, 5 runs (80 to 170 atoms): 57 to 1,213 s each on 16 vCPUs (Intel Xeon).", "r²SCAN+rVV10 relaxation of a metal's crystal and slab, 2 runs (16 atoms): 39 to 81 s each on 16 vCPUs (AMD EPYC, Intel Xeon)."]}